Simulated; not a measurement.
{"reaction": "TeCl(hmds) → TeCl + hmds", "what": "Loss of hmds from (bis(trimethylsilyl)amido)chlorotellurium as a radical, in the gas", "ligands": {"hmds": "bis(trimethylsilyl)amido"}, "about": "Each species is calculated as one uncharged molecule in vacuum, in its lowest form found, whatever its form in a real solid, liquid or vapour. Molecules are chosen to fill series, and some have never been made.", "series": ["Loss of hmds from MCl(hmds) as a radical, in the gas", "Loss of X from TeClX as a radical, in the gas", "Loss of hmds from Te(hmds)Z as a radical, in the gas"], "method": {"program": "The DFT code, in Gaussian basis sets, with all electrons and scalar relativity (X2C).", "structures": "Shapes, conformers and spins were searched with the learned potential OrbMol-v2. The lowest few of each spin were then relaxed in PBE0-D3(BJ), which also gave the harmonic vibrations. That used x2c-TZVPPall on C and H, and the energies' basis on other atoms.", "energies": "Single points on those structures, each with a search for lower electronic states, in x2c-TZVPPall (quadruple zeta from K on) with added diffuse functions, and with no counterpoise correction. Open shells are unrestricted, and so is a singlet where that lowers it. Each species has the spin that is lowest in ωB97M-V, which is the main method. ωB97M(2) is a double hybrid.", "CCSD(T)": "On restricted Hartree–Fock orbitals, in x2c-TZVPPall, plus MP2's change on going to x2c-QZVPPall with added diffuse functions. Hf to Hg instead have cc-pwCVTZ-PP and cc-pwCVQZ-PP, with core potentials. The valence is correlated, with any shells just under it, and the rest is frozen. It isn't extrapolated to a complete basis.", "thermal_terms": "An ideal gas at 1 bar, of rigid rotors with PBE0-D3(BJ)'s unscaled harmonic vibrations. The entropy of modes under about 100 cm⁻¹ is damped by Grimme's formula. Only one conformer counts, so entropies and free energies of floppy molecules are rough. All the methods share these terms, and the spin–orbit shift.", "charges_and_bond_orders": "Intrinsic charges and spin populations come from the DFT code's own form of intrinsic atomic orbitals, and bond orders are Wiberg–Mayer indices in similar orbitals.", "spin_orbit_coupling": "Its shift is that of self-consistent two-component PBE0, in a triple-zeta basis with spin–orbit core potentials on heavy atoms. A light degenerate radical has its first-order lowering instead, and a free F, Cl or Br atom has its hydride's shift plus that lowering (an atom's from the DFT code's built-in PBE atom)."}, "check_against_measurements": "This reaction counts as unchecked, as the check had too few cases like it. On 36 measured main-group bond enthalpies (nearly all to H, halogens or alkyls, and none of them to Ga or In), ωB97M-V is off by a mean of 10 kJ/mol (3.1%), and passes the marks that were set beforehand.", "check_of_the_search": "Of 139 random reactions that were searched again, with 2.5 times the effort and other random starts, 0 of 263 species and 2 of 32 saddles came out over 4 kJ/mol lower. The largest fall in a barrier was 41 kJ/mol (13%). The reaction enthalpies moved by a mean of 0.1 kJ/mol (0.04%). That leaves out 1 whose repeat hadn't ended.", "doubts": ["TeCl has a degenerate ground state, whose spin–orbit lowering (about 22 kJ/mol to first order) is treated only roughly, and may be missed in part or wholly. Every method shares that error."], "products_less_reactants": {"enthalpy_at_298_K_kJ_per_mol": {"ωB97M-V": 253.2, "PBE0-D3(BJ)": 252.1, "r²SCAN-D4": 235.0, "ωB97M(2)": 267.9, "CCSD(T)": 264.3}, "agreement": "The 5 values agree on its sign. They span 33 kJ/mol, or 13% of ωB97M-V's.", "its_parts_kJ_per_mol": {"ωB97M-V electronic energy": 285.8, "spin–orbit shift": -25.3, "PBE0-D3(BJ) zero-point energy": -9.4, "heating to 298 K": 2.1}, "PBE0-D3(BJ)_entropy_at_298_K_J_per_mol_K": 191, "ωB97M-V_Gibbs_energy_at_1_bar_kJ_per_mol": {"298 K": 196, "500 K": 157, "700 K": 118}, "D3(BJ)_dispersion's_part_of_PBE0's_value_kJ_per_mol": 29.8}, "the_broken_bond_in_PBE0-D3(BJ)": {"ligand": "hmds", "distances_Å": {"Te–N": 1.989}, "bond_order": 0.99, "relaxed_force_constant_N_per_m": 315, "ligand's_intrinsic_charge_e": -0.24, "ligand's_Bader_charge_e": -0.39, "electronic_energy_to_part_the_unrelaxed_fragments_kJ_per_mol": 297, "their_relaxation_afterwards_kJ_per_mol": {"the rest": -2, "the ligand": -11}}, "ceilings_on_the_rate": {"method": "A rough ceiling, as no path was searched: the equilibrium constant, times the rate at which the two products would rejoin if every collision of hard spheres 5 Å across did so, and at most kT/h. A barrier to rejoining, a change of spin or the need to line up makes the real rate lower, perhaps by powers of ten. It's the forward rate alone, in the high-pressure limit, so a small molecule at a reactor's pressure can be far slower, and a surface far faster. The rates aren't checked against measurements, and an error of 10 kJ/mol changes one 8-fold at 300 °C. The methods share their entropies, whose error can be tenfold too, and isn't in the spread.", "200 °C": {"log10_of_the_rate_per_s": {"ωB97M-V": -8.3, "PBE0-D3(BJ)": -8.1, "r²SCAN-D4": -6.2, "ωB97M(2)": -9.9, "CCSD(T)": -9.5}, "spread_across_methods_in_powers_of_ten": 3.6, "in_ωB97M-V": {"set_by": "the products' parting", "ΔH_kJ_per_mol": 252, "log10_of_the_prefactor_of_exp(−ΔH/RT)_per_s": 19.6}}, "300 °C": {"log10_of_the_rate_per_s": {"ωB97M-V": -3.4, "PBE0-D3(BJ)": -3.3, "r²SCAN-D4": -1.7, "ωB97M(2)": -4.7, "CCSD(T)": -4.4}, "spread_across_methods_in_powers_of_ten": 3.0, "in_ωB97M-V": {"set_by": "the products' parting", "ΔH_kJ_per_mol": 251, "log10_of_the_prefactor_of_exp(−ΔH/RT)_per_s": 19.5}}, "400 °C": {"log10_of_the_rate_per_s": {"ωB97M-V": 0.0, "PBE0-D3(BJ)": 0.1, "r²SCAN-D4": 1.4, "ωB97M(2)": -1.1, "CCSD(T)": -0.9}, "spread_across_methods_in_powers_of_ten": 2.6, "in_ωB97M-V": {"set_by": "the products' parting", "ΔH_kJ_per_mol": 250, "log10_of_the_prefactor_of_exp(−ΔH/RT)_per_s": 19.4}}}, "species": [{"species": "TeCl(hmds)", "name": "(bis(trimethylsilyl)amido)chlorotellurium", "formula": "C6H18ClNSi2Te", "spin": "singlet", "starts_relaxed": {"by the learned potential": 32, "by DFT, until clearly higher": 2}, "in_PBE0-D3(BJ)": {"bonds_to_the_centre": [{"ligand": "Cl", "count": 1, "distances_Å": {"Te–Cl": 2.367}, "bond_order": 0.79, "relaxed_force_constant_N_per_m": 192, "ligand's_intrinsic_charge_e": -0.37}, {"ligand": "hmds", "count": 1, "distances_Å": {"Te–N": 1.989}, "bond_order": 0.99, "relaxed_force_constant_N_per_m": 315, "ligand's_intrinsic_charge_e": -0.24}], "angles_degrees": {"Cl–Te–N": [100]}, "centre's_charge_e": {"intrinsic": 0.61, "Bader": 0.9}, "dipole_moment_D": 2.39, "highest_filled_level_eV": -6.04, "orbital_gap_eV": 4.08, "zero_point_energy_kJ_per_mol": 604.1, "entropy_at_298_K_J_per_mol_K": 591, "strongest_harmonic_infrared_bands_[cm⁻¹,km/mol]": [[838, 103], [864, 144], [883, 398], [917, 436], [1274, 157]], "atoms_Å": "Te 0.000 0.000 0.000; Cl -1.454 0.095 -1.865; C 2.722 -3.735 -0.395; Si 1.418 -2.653 -1.188; C 2.290 -1.314 -2.151; C 0.361 -3.641 -2.374; N 0.373 -1.953 0.057; Si -0.763 -2.862 1.065; C -2.459 -2.846 0.288; C -0.177 -4.631 1.248; C -0.821 -2.118 2.779; H 3.444 -4.045 -1.154; H 2.311 -4.635 0.060; H 3.264 -3.181 0.375; H 2.937 -1.800 -2.888; H 1.597 -0.665 -2.689; H 2.918 -0.687 -1.516; H -0.373 -2.986 -2.848; H -0.180 -4.451 -1.881; H 0.978 -4.085 -3.160; H -2.441 -3.312 -0.699; H -2.829 -1.826 0.165; H -3.172 -3.393 0.911; H -0.073 -5.158 0.299; H 0.773 -4.689 1.781; H -0.922 -5.170 1.840; H -1.257 -1.119 2.781; H 0.181 -2.057 3.212; H -1.428 -2.751 3.431"}}, {"species": "TeCl", "name": "tellurium monochloride", "formula": "ClTe", "spin": "doublet", "⟨S²⟩_in_ωB97M-V": 0.753, "starts_relaxed": {"by the learned potential": 8, "by DFT, until clearly higher": 1}, "in_PBE0-D3(BJ)": {"bonds_to_the_centre": [{"ligand": "Cl", "count": 1, "distances_Å": {"Te–Cl": 2.31}, "bond_order": 1.04, "relaxed_force_constant_N_per_m": 254, "ligand's_intrinsic_charge_e": -0.27}], "centre's_charge_e": {"intrinsic": 0.27, "Bader": 0.44}, "centre's_intrinsic_spin_population": 0.92, "dipole_moment_D": 1.35, "highest_filled_level_eV": -6.43, "orbital_gap_eV": 2.1, "zero_point_energy_kJ_per_mol": 2.4, "entropy_at_298_K_J_per_mol_K": 253, "strongest_harmonic_infrared_bands_[cm⁻¹,km/mol]": [[394, 27]], "atoms_Å": "Te 0.000 0.000 0.000; Cl -0.025 -2.109 0.943"}}, {"species": "hmds", "name": "bis(trimethylsilyl)aminyl radical", "formula": "C6H18NSi2", "smiles": "C[Si](C)(C)[N][Si](C)(C)C", "spin": "doublet", "⟨S²⟩_in_ωB97M-V": 0.754}], "run_times": ["search over shapes, conformers and spins, with the learned potential OrbMol-v2, 3 runs (2 to 29 atoms): 8 to 175 s each on 4 vCPUs (AMD EPYC, Intel Xeon).", "PBE0-D3(BJ) relaxations and vibrations, in the DFT code (29 atoms): 398 s on 16 vCPUs (AMD EPYC).", "single points in four functionals, with PBE0's charges and bond orders, in the DFT code (29 atoms): 312 s on 16 vCPUs (AMD EPYC).", "PBE0-D3(BJ) relaxations and vibrations, in the DFT code (2 atoms): 47 s on 4 vCPUs (AMD EPYC).", "single points in four functionals, with PBE0's charges and bond orders, in the DFT code (2 atoms): 40 s on 4 vCPUs (AMD EPYC).", "PBE0-D3(BJ) relaxations and vibrations, in the DFT code (27 atoms): 251 s on 8 vCPUs (AMD EPYC).", "single points in four functionals, with PBE0's charges and bond orders, in the DFT code (27 atoms): 218 s on 8 vCPUs (AMD EPYC).", "PBE0 single points without and with spin–orbit coupling, in the DFT code, 2 runs (27 to 29 atoms): 53 to 136 s each on 8 vCPUs (AMD EPYC).", "CCSD(T) in a triple-zeta basis, and MP2 in a quadruple-zeta one, in the DFT code, 2 runs (27 to 29 atoms): 50 to 80 s each on one H200.", "PBE0 single points without and with spin–orbit coupling, in the DFT code (2 atoms): 13 s on 4 vCPUs (AMD EPYC).", "CCSD(T) in a triple-zeta basis, and MP2 in a quadruple-zeta one, in the DFT code (2 atoms): 16 s on 4 vCPUs (AMD EPYC).", "PBE0-D3(BJ) single points of the two unrelaxed fragments, in the DFT code (27 atoms): 19 s on 8 vCPUs (AMD EPYC)."]}